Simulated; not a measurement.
{"formula": "KAgSeO4", "space_group": "P31c", "property": "Bader charges", "method": {"name": "r²SCAN, with Bader's analysis of the density", "program": "our DFT code", "known_error": "In our tests on over 100 crystals, our DFT code's and VASP's mean charges of an element differed by 0.01 e in the median, and by about 0.3 e at most, in perchlorates, where our DFT code's match a calculation with all the electrons."}, "notes": ["A Bader charge is not an oxidation state: in a salt it's usually smaller, and in an alloy it also counts how the atoms share the space.", "Our own script averages the atoms' charges, and gives any maximum of the density on a bond between two like atoms of a non-metal or metalloid to those atoms.", "The remaining notes are on the crystal's structure and ground state.", "r²SCAN puts Cu's and Ag's filled d levels too high, so such a compound's gap is typically 0.8 to 1.5 eV too narrow, and can close."], "structure": {"cell": {"a": 5.588, "c": 9.196}, "sites": [["K", "2a", 0, 0, 0], ["Ag", "2b", "1/3", "2/3", 0.2309], ["Se", "2b", "1/3", "2/3", 0.7951], ["O", "2b", "1/3", "2/3", 0.9734], ["O", "6c", 0.0923, 0.3593, 0.7362]], "relaxed_in": "r²SCAN", "starting_structure": "a calculated one, made by putting other elements into a structure from the Materials Project or the Crystallography Open Database and relaxing it with the learned potential PET-OMat"}, "values": {"mean_charges_e": {"K": 0.9, "Ag": 0.7, "Se": 2.91, "O": -1.13}, "mean_basin_volumes_Å3": {"K": 21.2, "Ag": 22.7, "Se": 8.5, "O": 17.0}}, "ground_state": {"method": "r²SCAN", "program": "our DFT code", "energy_above_hull_meV_per_atom": 32, "magnetic_order": "none"}, "notes_on_the_results": {"notes": ["The basins leave out 3% of the cell, where the density is under 0.001 electrons per bohr³."]}, "run_times": {"this_property": ["Our DFT code, r²SCAN single point with Bader charges (14 atoms, 196 k-points): 40 s on 4 vCPUs (Intel Xeon)."]}}